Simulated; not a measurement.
{"formula": "Sc4AuSnN", "space_group": "Cmcm", "property": "electric field gradients and quadrupole couplings", "method": {"name": "r²SCAN", "program": "dft", "known_error": "These runs use's own PAW data, which differ from the ground state's."}, "notes": ["The gradients are for atoms at rest. Vzz is the tensor's principal value of largest size. A coupling is the size of eQVzz/h, for the isotope's tabulated quadrupole moment Q (Stone, IAEA, INDC(NDS)-0833, 2021). A site's number counts its element's sites in the structure's order.", "Spin–orbit coupling is left out, which can move the gradients at and beside Au and Sn. In our tests it moved some heavy elements' by next to nothing, and Bi's in Bi₂Se₃ by over half."], "caution": "Some of these results are doubtful; see the notes after them.", "structure": {"cell": {"a": 6.193, "b": 14.28, "c": 6.177}, "sites": [["Sc", "4c", 0, 0.0774, 0.25], ["Sc", "4c", 0, 0.4068, 0.25], ["Sc", "8d", 0.25, 0.25, 0], ["Au", "4c", 0, 0.8836, 0.25], ["Sn", "4c", 0, 0.6085, 0.25], ["N", "4c", 0, 0.25, 0.25]], "relaxed_in": "r²SCAN", "starting_structure": "a calculated one from the Alexandria database"}, "values": {"sites": {"Sc1": {"Vzz_1e21_V_per_m2": 1.24, "asymmetry": 0.74, "isotope": "45Sc", "quadrupole_coupling_size_MHz": 6.57, "highest_NQR_line_MHz": 1.33}, "Sc2": {"Vzz_1e21_V_per_m2": -3.89, "asymmetry": 0.54, "isotope": "45Sc", "quadrupole_coupling_size_MHz": 20.7, "highest_NQR_line_MHz": 4.3}, "Sc3": {"Vzz_1e21_V_per_m2": -7.69, "asymmetry": 0.03, "isotope": "45Sc", "quadrupole_coupling_size_MHz": 40.9, "highest_NQR_line_MHz": 8.77}, "Au": {"Vzz_1e21_V_per_m2": 38.9, "asymmetry": 0.23, "Vzz_axis": "along b (towards a neighbouring Sc)", "isotope": "197Au", "quadrupole_coupling_size_MHz": 514, "highest_NQR_line_MHz": 259}, "Sn": {"Vzz_1e21_V_per_m2": -3.69, "asymmetry": 0.07}, "N": {"Vzz_1e21_V_per_m2": 2.14, "asymmetry": 0.09, "isotope": "14N", "quadrupole_coupling_size_MHz": 1.06, "highest_NQR_line_MHz": 0.818}}}, "ground_state": {"method": "r²SCAN", "program": "dft", "energy_above_hull_meV_per_atom": 85, "magnetic_order": "none"}, "notes_on_the_results": {"notes": ["By Löwdin's projections in the DFT code, Au's d orbitals hold 9.58 electrons, and dxy + dx²−y² − (dxz + dyz)/2 − dz² is +0.02, with z along the axis of Vzz. These counts move charge from anions to cations, so they compare only between sites with like neighbours, and to about 0.03 electron. A positive imbalance makes Vzz more positive, but uneven p orbitals, which aren't counted, often outweigh it.", "The gradient at Au is less sure than the known error says. Those of linear gold(I) were 11 to 38% too small, and those of square-planar gold(III) up to 1.9 mm/s off, most of all where the measured one is near zero.", "At Sc1, Sc2, Sc3, Sn and N, a coarser mesh of k-points may change the gradient by up to a quarter, or by 0.04 × 10²¹ V/m² where it is small."]}, "run_times": {"this_property": ["r²SCAN single point with electric field gradients (14 atoms, 864 k-points): 2.1 min on 4 vCPUs (Intel Xeon).", "r²SCAN single point with electric field gradients on a coarser k-mesh as a check (14 atoms, 320 k-points): 70 s on 4 vCPUs (Intel Xeon).", "r²SCAN single point (14 atoms, 320 k-points): 25 s on 16 vCPUs (Intel Xeon).", "Together these used 20 vCPU-minutes."]}}